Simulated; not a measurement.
{"step": "CuI* → Cu* + I*", "covered_by": "CH3CH(CH2)CH3*, 5 in the cell, or 3.4 a nm²", "abbreviations": {"CH3CH(CH2)CH3": "isobutyl, C4H9"}, "face": "θ-CuAl₂(001)", "about": "Part of a network of reactions for the thermal atomic layer deposition of CuAl2 on itself. The slab was cut from the crystal at rev-vdW-DF2's lattice (a = 6.044, c = 4.870 Å), and is 7.1 Å thick, with its lowest 55% of atoms held and Al outermost. In rev-vdW-DF2 it had the lowest surface energy of 29 endings of 9 low-index faces that aren't polar, each in its smallest cell, at chemical potentials midway between those of the film's equilibria with its two neighbouring solids. In rev-vdW-DF2's tests of this slab with Cl, CO and an adatom, a finer k-mesh than the energies' moved an energy of adsorption by up to 0.07 eV (5.8%), a wider cell (where the site was the same) by 0.02 eV (1.8%), and more held layers by 0.10 eV (8.0%), where the percentages are of those energies' mean size. The film is taken to be this form of the crystal, though it may grow in another, or be amorphous.", "method": "Plane-wave PAW DFT in our DFT code. rev-vdW-DF2 made the structures and vibrations, from starts that learned potentials proposed, and r²SCAN+rVV10, optB88-vdW and RPBE are single points on those structures. optB88-vdW is close kin to rev-vdW-DF2, so their agreement shows little. RPBE has no dispersion, so it binds large fragments too weakly, to the slab and to each other. A star marks what is adsorbed. Energies are electronic, with no zero-point energy unless they say so. PET-MAD ran with D3 dispersion. The slab is Al64Cu24, with its lowest 48 atoms held, in a cell of 1.46 nm² by 25 Å, with a dipole correction. Its k-mesh is 3×3 for structures and 3×3 for energies, which are extrapolated from a Gaussian smearing of 0.2 eV. Each energy had a search for lower electronic states. rev-vdW-DF2's also tested for a magnet, and the other methods have spin only where it found one. In a bond or a structure the slab's atoms are marked (s) and the layer's (l), and z is from the slab's highest atom under the layer alone. Atoms count as bonded within 1.22 times the sum of their covalent radii plus 0.1 Å, and hollows of different stacking aren't told apart. Wavenumbers are with the slab held still, so by the reduced mass the stretch of a bond to one of its atoms is too low, by up to about half where that atom is much the lighter. The layer is held still too, so the stretch of a heavy atom's bond to one of its light atoms can be several times too low. The layer's copies are spectators, and whatever the equation names is added to them. Every structure has that same count, which stay whole on the slab but are arranged anew, and its energy is taken against the layer alone, as its own search arranged it, which needn't be the lowest way. What is added can squeeze the spectators into the rest of a small cell, which can cost more than on a wide face at this coverage. Only a metal atom that is added, bare or in a complex, may bond to spectators, and not if one of its ligands is their like. Any other bond to one counts as another species, and so as another step. Whether such a layer would form, or last at a process's temperature, isn't tested here. Each reactant and product is at its lowest found, in a cell of its own with the whole layer. But CuI* was sought by landing the free molecule, so a lower form may lie behind a barrier. A path may pass through such a form, and the values still count from the given one.", "the_layer_alone_in_rev-vdW-DF2": {"copies_by_their_bonds": {"C to 1 Al": 5}, "it_rebuilds_the_face": "It moves atoms of the slab by up to about 1.0 Å."}, "search": "The learned potential PET-MAD began 18 scans and 40 guesses with the bonds half made, tried tops in 80 further arrangements of the spectators, and refined the lowest. DFT tried 3 of its lowest paths, and a lower one may exist. Moves between sites, of the spectators too, are taken to be faster than the step.", "known_errors": ["Against 15 barriers of small molecules on Ru, Rh, Ir and NiAl, derived from measurements (three are those of functionals that match molecular beams, one of them RPBE), the mean absolute error was 0.41 eV (46% of the mean size) in rev-vdW-DF2, 0.50 (55%) in r²SCAN+rVV10, 0.35 (39%) in optB88-vdW and 0.16 (18%) in RPBE. On average rev-vdW-DF2 put the 7 from the gas 0.56 eV (77%) too low, the 5 splittings on the surface 0.29 eV (31%) too low and the 3 recombinations 0.28 eV (22%) too high. In rev-vdW-DF2, 29 differences between them of over 0.2 eV (0.87 on average) were 58% off, and 86% had the right sign. So rev-vdW-DF2 missed our pass mark (0.2 eV and 25%, with differences under 50% off and 85% right in sign). RPBE met it. Trends between faces are barely tested. No measured case had a halogen, a precursor or a large ligand, or was on Mo or a silicide.", "In all 26 whole reactions that were checked against tabulated enthalpies (of metal halides, carbonyls and RuO₄), all four methods put the way from the gaseous precursor to the film too far uphill, by a mean 1.6 to 1.9 eV a molecule (47% to 57% of the mean size). Their spread doesn't show this error, and how it's shared among the steps is unknown.", "That check is of clean faces. Among spectators only two values were checked, water's binding among O on Ru and CO's barrier to burning among O on Rh (with 0.44 of a layer, against the measured 0.5), and the mean absolute error was 0.18 eV (20% of the mean size) in rev-vdW-DF2, 0.33 (37%) in r²SCAN+rVV10, 0.18 (21%) in optB88-vdW and 0.27 (30%) in RPBE. These are too few for a pass.", "A lower arrangement may exist. A fragment that is no step's reactant has seldom had such a start.", "Of 161 random states and tops on covered faces, a search twice as long from another seed found one lower by over 0.1 eV for 29 (18%), by 1.12 eV at most, and only a higher one for 25. It found one for 1 of the 2 that had none.", "In 14 random cases with no spin in the narrower cells, VASP's r²SCAN+rVV10 gave the saddles' heights over their two ends within 0.008 eV of this program's on average (1.0% of their mean size), and 0.04 eV at worst."], "outcome": "The top is a saddle that was converged on DFT's forces, with a negative curvature along its mode. DFT relaxations from its two sides gave the structures before and after it. Those could stop at 0.05 eV/Å, so either may be a shelf and no true minimum. It's the highest point of a path of several stages, not all of which DFT followed. The reactants are still whole on both sides of this saddle, so it only changes how they're bound. ", "top_above_the_reactants_eV": {"covered": {"rev-vdW-DF2": 0.24, "r²SCAN+rVV10": 0.23, "optB88-vdW": 0.23, "RPBE": 0.3, "range": "0.07 eV, 28% of their mean size (0.01 eV without RPBE)"}, "clean": {"rev-vdW-DF2": 0.31, "r²SCAN+rVV10": 0.12, "optB88-vdW": 0.28, "RPBE": 0.42}}, "top_above_the_free_molecule_eV": {"covered": {"rev-vdW-DF2": -3.01, "r²SCAN+rVV10": -3.43, "optB88-vdW": -3.06, "RPBE": -1.81, "range": "1.62 eV, 57% of their mean size (0.42 eV without RPBE)", "signs": "agree"}, "clean": {"rev-vdW-DF2": -2.88, "r²SCAN+rVV10": -3.39, "optB88-vdW": -2.9, "RPBE": -2.13}}, "top_above_the_products_eV": {"covered": {"rev-vdW-DF2": 0.61, "r²SCAN+rVV10": 0.53, "optB88-vdW": 0.61, "RPBE": 0.69, "range": "0.16 eV, 26% of their mean size (0.08 eV without RPBE)"}, "clean": {"rev-vdW-DF2": 0.1, "r²SCAN+rVV10": 0.11, "optB88-vdW": 0.08, "RPBE": 0.08}}, "reaction_energy_eV": {"covered": {"rev-vdW-DF2": -0.37, "r²SCAN+rVV10": -0.3, "optB88-vdW": -0.38, "RPBE": -0.39, "range": "0.09 eV, 25% of their mean size (0.08 eV without RPBE)", "signs": "agree"}, "clean": {"rev-vdW-DF2": 0.22, "r²SCAN+rVV10": 0.01, "optB88-vdW": 0.21, "RPBE": 0.34}}, "rise_of_the_top_from_the_clean_face_eV": {"rev-vdW-DF2": -0.14, "r²SCAN+rVV10": -0.04, "optB88-vdW": -0.16, "RPBE": 0.32, "range": "0.48 eV, 291% of their mean size (0.12 eV without RPBE)", "signs": "differ, but only by RPBE's"}, "entrance": "PET-MAD pressed the molecule through the layer onto the slab and lifted it off in several ways, and DFT relaxed only the highest point of the lowest one or two, with the height of its centre held and springs that keep its bonds from stretching far, which can raise it. A point whose layer then moved by over 0.8 Å is passed over, so the easiest way in may be lower. It lay 6.3 Å from the slab, and at -0.68 eV against the free molecule in rev-vdW-DF2. So no clear barrier over the gas was seen, but the potential may hide one further in. The layer moved by up to 0.6 Å in that relaxation, so a point further in may lie higher.", "rates": {"about": "By transition-state theory, at kT/h over the highest in free energy of the top and the two sides, with no tunnelling, diffusion or count of equivalent paths. Where two fragments meet, a constant is per site, and is to be multiplied by both coverages. The adsorbate's atoms vibrate harmonically on a rigid slab, with imaginary modes and those under 50 cm⁻¹ raised to that, which understates the entropy of what is loosely bound. They leave out the layer's own vibrations and the entropy of its arrangements.", "°C": [200, 300, 400], "forward": {"rev-vdW-DF2_zero_point_change_to_the_top_eV": -0.01, "rev-vdW-DF2_prefactor_over_the_top_at_300_°C_per_s": "1.7e+12", "log10_rate_constant_per_s": {"rev-vdW-DF2": [9.8, 10.2, 10.5], "r²SCAN+rVV10": [9.8, 10.2, 10.5], "optB88-vdW": [9.9, 10.3, 10.6], "RPBE": [9.1, 9.7, 10.1], "range": [0.8, 0.6, 0.5], "range_without_RPBE": [0.1, 0.1, 0.1]}}, "backward": {"rev-vdW-DF2_zero_point_change_to_the_top_eV": 0.0, "rev-vdW-DF2_prefactor_over_the_top_at_300_°C_per_s": "2.2e+12", "log10_rate_constant_per_s": {"rev-vdW-DF2": [5.9, 7.0, 7.8], "r²SCAN+rVV10": [6.7, 7.7, 8.4], "optB88-vdW": [5.9, 7.0, 7.8], "RPBE": [5.0, 6.3, 7.2], "range": [1.7, 1.4, 1.2], "range_without_RPBE": [0.8, 0.7, 0.6]}}, "from_the_gas": {"about": "Of an ideal gas that is trapped at every collision, and then either leaves or takes this step, on 15 sites a nm². It assumes a free way to where the path begins, which may be a ready hole in the layer, so the real chance may be orders of magnitude lower.", "collisions_per_site_and_s_at_10_Pa": [5900.0, 5300.0, 4900.0], "log10_chance_per_collision_if_the_way_in_is_free": {"rev-vdW-DF2": [0.0, 0.0, 0.0], "r²SCAN+rVV10": [0.0, 0.0, 0.0], "optB88-vdW": [0.0, 0.0, 0.0], "RPBE": [0.0, 0.0, 0.0], "range": [0.0, 0.0, 0.0], "range_without_RPBE": [0.0, 0.0, 0.0]}}}, "in_rev-vdW-DF2": {"apart": {"CuI*": "Cu to 4 Al and 1 Cu", "Cu*": "Cu to 6 Al", "I*": "I to 1 Al"}, "along_the_path": {"before": {"eV_against_the_top_on_the_structures_mesh": -0.24, "parting_Cu1–I2_Å": 2.44, "bonded": "Cu to 4 Al and 1 Cu"}, "top": {"eV_against_the_top_on_the_structures_mesh": 0.0, "parting_Cu1–I2_Å": 2.56, "bonded": "Cu to 3 Al and 1 Cu; I to 1 Al"}, "after": {"eV_against_the_top_on_the_structures_mesh": -0.17, "parting_Cu1–I2_Å": 2.88, "bonded": "Cu to 4 Al and 2 Cu; I to 1 Al"}}, "at_the_top": {"bonds_to_the_slab_Å": {"Cu1–Al(s)": [2.38, 2.43, 2.91], "Cu1–Cu(s)": [2.48], "I2–Al(s)": [2.9]}, "own_bonds_Å": {"Cu1–I2": 2.56}, "bader_charge_e": -0.97, "bader_charges_e": {"Cu1": -0.48, "I2": -0.49}, "work_function_eV": {"the_layer_alone": 4.15, "with_it": 4.31}, "wavenumbers_cm-1": "20i 41 53 108 138 191", "to_the_nearest_spectators_Å": ["I2–H(l) 3.04", "I2–H(l) 3.04", "Cu1–H(l) 3.07"], "structure_Å": "Cu1 0.00 0.00 0.67; I2 -0.02 -1.79 2.50; Cu(s) 0.52 -0.91 -1.58; Al(s) 1.77 1.09 -0.48; Al(s) -1.99 -0.20 -0.71; Al(s) -0.38 -2.75 -0.21; H(l) -3.06 -1.63 2.43; H(l) -1.49 -4.44 2.19; H(l) 2.65 0.51 2.13"}}, "doubts": ["Some of these results are doubtful; see the notes after them."], "notes_on_the_results": {"doubts": ["CuI*, with the layer, moves an atom of the slab by about 0.89 Å, so it doesn't simply lie on the face as that was cut.", "Cu*, with the layer, moves an atom of the slab by about 1.19 Å, so it doesn't simply lie on the face as that was cut.", "Cu* on the clean face moves distant atoms of the slab by up to 0.63 Å, so its energy may include a change of the face itself.", "I*, with the layer, moves an atom of the slab by about 0.91 Å, so it doesn't simply lie on the face as that was cut.", "The top, with the layer, moves an atom of the slab by about 0.95 Å, so it doesn't simply lie on the face as that was cut.", "The clean face's top moves distant atoms of the slab by up to 0.51 Å, so its energy may include a change of the face itself."]}, "run_times": ["a search for a fragment's layers with the learned potential PET-MAD (218 atoms): 6,334 s on 16 vCPUs (AMD EPYC).", "anneals by molecular dynamics, and relaxations with a learned potential, and not DFT (153 atoms): 160 s on one shared H100.", "relaxations with a learned potential, and not DFT (153 atoms): 2 s on one shared H100.", "rev-vdW-DF2 relaxation of a slab in our DFT code, 5 runs (153 atoms): 159 to 558 s each on 16 vCPUs (AMD EPYC).", "rev-vdW-DF2 single point on a slab in our DFT code, with a search for lower electronic states, 4 runs (153 to 155 atoms): 48 to 917 s each on 16 vCPUs (AMD EPYC, Intel Xeon).", "a search for a fragment's poses with the learned potential PET-MAD (90 atoms): 258 s on 16 vCPUs (AMD EPYC).", "a search for a step's saddles with the learned potential PET-MAD, 3 runs (90 to 155 atoms): 556 to 6,020 s each on 16 vCPUs (AMD EPYC, Intel Xeon).", "a search for a fragment's poses among spectators with the learned potential PET-MAD (155 atoms): 3,658 s on 16 vCPUs (AMD EPYC).", "rev-vdW-DF2 search for a saddle and its ends in our DFT code, with the learned potential PET-MAD choosing the steps, 3 runs (155 atoms): 769 to 1,592 s each on 32 vCPUs (AMD EPYC, Intel Xeon).", "r²SCAN+rVV10 single point on a slab in our DFT code, with a search for lower electronic states, 2 runs (153 to 155 atoms): 184 to 188 s each on 16 vCPUs (AMD EPYC).", "optB88-vdW single point on a slab in our DFT code, with a search for lower electronic states, 2 runs (153 to 155 atoms): 60 to 84 s each on 16 vCPUs (AMD EPYC, Intel Xeon).", "RPBE single point on a slab in our DFT code, with a search for lower electronic states, 2 runs (153 to 155 atoms): 42 to 131 s each on 16 vCPUs (AMD EPYC, Intel Xeon).", "rev-vdW-DF2 force constants of an adsorbate by finite differences in our DFT code (155 atoms): 275 s on 16 vCPUs (AMD EPYC)."]}